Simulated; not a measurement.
{"formula": "HfAuIn", "space_group": "F-43m", "property": "band gap's change with temperature", "method": {"name": "the non-adiabatic theory of Allen, Heine and Cardona, with r²SCAN's electrons and harmonic phonons from displaced atoms in a supercell, and a learned potential's thermal expansion", "program": "VASP 6.6.1, with our DFT code for the Born charges, the electronic permittivity and the expansion's effect on the gap; UPET 0.3.1 for the learned potentials; phonopy 4.13.0 to test the phonons; and our own scripts for the force constants, the longest polar waves, Fröhlich's estimate and the expansion", "known_error": "In our tests on tetrahedral group IV, III–V and II–VI semiconductors, 12 slopes near 300 K were typically 12% off measurement, mostly too gentle, and 15 zero-point shifts 40% off (most against the values in Miglio et al., arXiv:2011.12765), mostly too large in size, but other crystals may err far more: in LiH the method missed nearly all of the gap's measured fall from 0 to 300 K."}, "notes": ["Each shift, and each change of the cell, is from the static crystal, whose atoms are at rest. A band edge's shift is positive upward in energy. The edges' wave vectors are the ground state's, and a real or warm crystal may order its valleys otherwise. Excitons, spin–orbit coupling and the phonons' anharmonicity are left out.", "The thermal expansion is by the quasi-harmonic approximation to first order, in the learned potential PET-OMAD, on a structure that the potential relaxed and DFT didn't. Its strains are put on the cell that is given, and DFT gives their effect on the gap.", "Such potentials' expansions are typically 10 to 20% off measurement, and sometimes far more.", "The phonons were calculated in one supercell, of 48 atoms and with one wave vector for its electrons, and interpolated to a mesh of 28×28×28, with a correction for longer polar waves.", "With Hf and Au, spin–orbit coupling can change an edge and its shift.", "Fröhlich's binding, αħω, is what the field of the polar phonons alone would give a carrier at its band edge, and is only for comparison. Its mass is the square of the mean of √m over directions and over the edge's bands, a polar phonon's energy from the edge.", "The gap at 300 K is the ground state's gap without spin–orbit coupling plus the shift, so it has that gap's error.", "The remaining notes are on the crystal's structure and ground state.", "In an intermetallic compound, boride, carbide or silicide of a transition metal, the gap in r²SCAN can be too wide as well as too narrow."], "values": {"slope_at_300_K_meV_per_K": -0.21, "zero_point_shift_meV": -21, "shift_at_300_K_meV": -69, "change_from_0_to_300_K_meV": -48, "band_gap_at_300_K_in_r²SCAN_eV": 0.44, "by_vibrations_at_a_fixed_lattice": {"slope_at_300_K_meV_per_K": -0.19, "zero_point_shift_meV": -19, "shift_at_300_K_meV": -63}, "by_thermal_expansion": {"slope_at_300_K_meV_per_K": -0.02, "zero_point_shift_meV": -2, "shift_at_300_K_meV": -5}, "valence_edge_at_a_fixed_lattice": {"at": "Γ", "slope_at_300_K_meV_per_K": 0.09, "zero_point_shift_meV": 9, "shift_at_300_K_meV": 29}, "conduction_edge_at_a_fixed_lattice": {"at": "X", "slope_at_300_K_meV_per_K": -0.1, "zero_point_shift_meV": -10, "shift_at_300_K_meV": -34}, "frohlich_coupling": {"hole": 0.23, "electron": 0.13}, "frohlich_binding_meV": {"hole": 5, "electron": 3}, "frohlich_mass_m_e": {"hole": 1.4, "electron": 0.42}, "mean_electronic_permittivity": 18.8, "mean_static_permittivity": 21.9, "mean_polar_phonon_meV": 20, "mean_phonon_meV": 15, "rms_displacement_along_one_axis_pm": {"In": {"0 K": 3.5, "300 K": 7.4}, "Hf": {"0 K": 3.0, "300 K": 6.7}, "Au": {"0 K": 2.9, "300 K": 6.9}}, "volume_change_in_a_learned_potential_percent": {"0 K": 0.26, "300 K": 0.85}}, "structure": {"cell": {"a": 6.43}, "sites": [["Hf", "4a", 0, 0, 0], ["Au", "4c", 0.25, 0.25, 0.25], ["In", "4b", 0.5, 0.5, 0.5]], "relaxed_in": "r²SCAN", "starting_structure": "a calculated one from the Alexandria database"}, "ground_state": {"method": "r²SCAN", "program": "our DFT code", "energy_above_hull_meV_per_atom": 0, "band_gap_eV": 0.51, "band_gap_with_spin_orbit_eV": 0.42, "magnetic_order": "none"}, "notes_on_the_results": {"notes": ["A second learned potential, PET-MAD, gives its own expansion, likewise of a structure that it relaxed, which moves the gap by −1 meV at 0 K and −5 meV at 300 K, with a slope of −0.016 meV/K.", "Halving that mesh moves the shifts at 0 and 300 K by 1 and 1 meV, and the slope by 0.01 meV/K.", "In VASP's runs for the vibrations, the gap between the wave vectors of the ground state's edges is 0.51 eV before any shift."]}, "run_times": {"this_property": ["Our DFT code, r²SCAN single point, 8 runs (3 atoms): from 5 s (7×7×7 k-mesh) to 8 s (8×8×8 k-mesh) on 4 vCPUs (Intel Xeon), summing to 55 s.", "Our DFT code, r²SCAN DFPT permittivity and Born charges with their ground state (3 atoms, 7×7×7 k-mesh, further k-points of its own for the field's response): 19 s on 4 vCPUs (Intel Xeon).", "The learned potential PET-OMAD, relaxation, and quasi-harmonic phonons in supercells (3-atom unit cell): 30 s on 4 vCPUs (AMD EPYC).", "Our DFT code, r²SCAN single point with band energies, 7 runs (3 atoms, 7×7×7 k-mesh, bands at 32 k-points): 7 to 9 s each on 4 vCPUs (Intel Xeon), summing to 53 s.", "The learned potential PET-MAD, relaxation, and quasi-harmonic phonons in supercells (3-atom unit cell): 27 s on 4 vCPUs (AMD EPYC)."]}}